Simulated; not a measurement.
{"formula": "Ca2Au2Bi", "space_group": "P4/mbm", "property": "Mössbauer parameters", "of": {"nucleus": "197Au"}, "method": {"name": "r²SCAN+rVV10", "program": "dft", "known_error": "Those of linear gold(I) were 11 to 38% too small, and those of square-planar gold(III) up to 1.9 mm/s off, most of all where the measured one is near zero."}, "notes": ["Spin–orbit coupling is left out, which can move the gradients at and beside Au and Bi. In our tests it moved some heavy elements' by next to nothing, and Bi's in Bi₂Se₃ by over half.", "The line was fitted to shifts from −1.47 to +2.45 mm/s, so one outside that range may be further off."], "values": {"sites": {"Au": {"isomer_shift_mm_per_s": null, "quadrupole_splitting_mm_per_s": 2.23, "Vzz_1e21_V_per_m2": 19.2, "asymmetry": 0.78, "Vzz_axis": "along c"}}}, "structure": {"cell": {"a": 8.211, "c": 3.642}, "sites": [["Ca", "4g", 0.174, 0.674, 0], ["Au", "4h", 0.3799, 0.8799, 0.5], ["Bi", "2b", 0, 0, 0.5]], "relaxed_in": "r²SCAN+rVV10", "starting_structure": "a calculated one from the Alexandria database"}, "ground_state": {"method": "r²SCAN+rVV10", "program": "dft", "energy_above_hull_meV_per_atom": 41, "magnetic_order": "none"}, "notes_on_the_results": {"notes": ["The parameters are for atoms at rest. Velocities are for the γ ray of 77.3 keV. The splitting has the sign of eQVzz, for the ground level's tabulated quadrupole moment Q of +547 mb (Stone, IAEA, INDC(NDS)-0833, 2021).", "At Au the isomer shift comes out as +6.24 mm/s.", "By Löwdin's projections in the DFT code, Au's d orbitals hold 9.70 electrons, and dxy + dx²−y² − (dxz + dyz)/2 − dz² is −0.01, with z along the axis of Vzz. These counts move charge from anions to cations, so they compare only between sites with like neighbours, and to about 0.03 electron. A positive imbalance makes Vzz more positive, but uneven p orbitals, which aren't counted, often outweigh it.", "The isomer shift is against a source in Pt, from the density at the nucleus by a straight line that is fitted to the measured shifts of 12 sites. It misses those by nearly a fifth of their range, so the shift isn't given as a value.", "The remaining notes are on the crystal's structure and ground state.", "Another structure of this formula, one from OQMD in space group Cmmm, lies 41 meV per atom below the crystal."]}, "run_times": {"this_property": ["r²SCAN+rVV10 single point with electric field gradients (10 atoms, 1,584 k-points): 56 s on 4 vCPUs (Intel Xeon).", "r²SCAN+rVV10 single point with electric field gradients on a coarser k-mesh as a check (10 atoms, 792 k-points): 68 s on 4 vCPUs (Intel Xeon).", "r²SCAN+rVV10 single point (10 atoms, 350 k-points): 25 s on 4 vCPUs (AMD EPYC).", "Together these used 9.9 vCPU-minutes."]}}